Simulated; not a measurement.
{"formula": "TlIr2F11", "space_group": "Ibam", "property": "relaxed structure and formation energy", "method": {"name": "r²SCAN", "program": "dft", "known_error": "On oxides and halides in our tests, it missed measured formation enthalpies by 0.07 eV per atom and volumes by 1% on average. Its competing phases and elements may have used any of our builds. Put on one zero, their energies agreed within 0.13 meV per atom in nine of ten, but about one magnetic run in fifty ended in another state."}, "notes": ["A learned potential took the relaxation's first steps, and DFT finished it. No distortion of lower symmetry was looked for, except any that an order of spins or orbitals brings, so the crystal may be unstable against one.", "The values with spin–orbit coupling rest on a further run, with no atom moved and the spins started along c. All the others leave it out.", "The hull is built from a list of measured and predicted phases of these elements, in the same method. Most of those were relaxed by a learned potential and then loosely by DFT, which in a few left the potential's cell as it was.", "In our tests the cohesive energies of 22 transition metals missed by 0.4 eV per atom on average, and a compound carries its elements' errors in proportion.", "Without spin–orbit coupling, which lowers free atoms of Tl, Pb, Bi and Po, the cohesive energy is too high.", "A label such as F1 counts that element's sites, in the structure's order.", "The formation energy is relative to hcp Tl, fcc Ir and F₂ molecules.", "Our list of phases has no other structure of this formula, so none was compared.", "Its two gaps alone don't show whether spin–orbit coupling has inverted the bands.", "The magnetic orders were compared without spin–orbit coupling, which is strong on Ir, and can change which is lowest.", "r²SCAN can choose the wrong magnetic order, or give one to a crystal that really has none."], "caution": "Some of these results are doubtful; see the notes after them.", "structure": {"cell": {"a": 9.244, "b": 9.692, "c": 11.096}, "sites": [["Tl", "4a", 0, 0, 0.25], ["Ir", "8j", 0.1293, 0.3372, 0], ["F", "4d", 0.5, 0, 0], ["F", "8j", 0.2471, 0.1823, 0], ["F", "16k", 0.0153, 0.2541, 0.1197], ["F", "16k", 0.243, 0.4201, 0.1202]], "relaxed_in": "r²SCAN", "before_relaxation": {"source": "a calculated one from the Alexandria database", "space_group": "Ibam", "cell": {"a": 9.359, "b": 9.968, "c": 11.045}, "sites": [["Tl", "4a", 0, 0, 0.25], ["Ir", "8j", 0.1259, 0.3373, 0], ["F", "4d", 0.5, 0, 0], ["F", "8j", 0.2405, 0.1819, 0], ["F", "16k", 0.0104, 0.2568, 0.1218], ["F", "16k", 0.2409, 0.4181, 0.1224]]}}, "values": {"formation_energy_eV_per_atom": -1.721, "energy_above_hull_meV_per_atom": 20, "cohesive_energy_eV_per_atom": 3.58, "band_gap_eV": 0.08, "gap_is_direct": true, "least_direct_gap_eV": 0.08, "density_g_per_cm3": 5.33, "volume_Å3_per_atom": 17.75, "magnetic_order": "ferromagnetic", "kind_of_order_is_decided_in_this_method": false, "net_moment_μB_per_formula_unit": 4.0, "formation_energy_with_spin_orbit_eV_per_atom": -1.728, "band_gap_with_spin_orbit_eV": 0.07, "dimensions_of_bonding": 3, "is_polar": false, "nearest_neighbours_Å": {"Ir–F": 1.85, "Tl–F": 2.86}, "neighbours": {"Tl": "8 F (4 at 2.86 and 4 at 2.88 Å)", "Ir": "6 F (1 at 1.85, 4 at 1.88 and 1 at 1.98 Å) [IrF₆ octahedron]", "F1": "2 Ir at 1.98 Å (180° apart)", "F2": "1 Ir at 1.85 Å", "F3": "1 Ir at 1.88 Å and 1 Tl at 2.86 Å (Ir–F–Tl 139°)", "F4": "1 Ir at 1.88 Å and 1 Tl at 2.88 Å (Ir–F–Tl 158°)"}, "shortest_distances_of_other_pairs_Å": {"Ir–Ir": 3.96}, "lowest_mixture_of_other_formulas": [{"formula": "TlIrF6", "space_group": "R-3", "share_of_atoms": 0.571, "formation_energy_eV_per_atom": -1.838, "structure_is_by_analogy": true}, {"formula": "IrF6", "space_group": "Pnma", "share_of_atoms": 0.333, "formation_energy_eV_per_atom": -1.634, "structure_is_from": "the Materials Project"}, {"formula": "IrF3", "space_group": "R-3c", "share_of_atoms": 0.095, "formation_energy_eV_per_atom": -1.534, "structure_is_from": "the Materials Project"}], "energy_above_that_mixture_meV_per_atom": 20}, "notes_on_the_results": {"notes": ["Through its 8 F, Tl shares corners with 8 Ir. Through its 6 F, Ir shares corners with 4 Tl and 1 Ir (Ir–F–Ir 180°).", "The magnetic order is undecided, since the lowest states are too close to rank with confidence.", "The band gap is direct, at the zone-boundary point k = (0, 0, 1). Both edges of the gap belong to the minority spin. Here k is in the reciprocal axes of the conventional cell.", "Without a U, the gap in r²SCAN of a compound with moments on an open d shell can be several times too narrow."]}, "run_times": {"relaxation_and_ground_state": ["The learned potential PET-MAD, first guess at the structure, which DFT may not use (28 atoms): 24 s on 4 vCPUs (AMD EPYC).", "r²SCAN single point, 13 runs: from 11 s (28 atoms, 4×4×4 k-mesh, light settings) to 92 s (56 atoms, 32 k-points, spin-polarised, light settings) on 16 vCPUs (Intel Xeon), summing to 6.4 min.", "r²SCAN relaxation, 5 runs (spin-polarised): from 1.7 min (56 atoms, 24 k-points, 7 steps) to 6.4 min (56 atoms, 108 k-points, 2 steps) on 16 vCPUs (Intel Xeon), summing to 17 min.", "r²SCAN relaxation, 3 runs (28 atoms, spin-polarised, 2 steps): from 4 s to 7 s (both of those: 6×6×6 k-mesh) on one H100 GPU, summing to 15 s.", "r²SCAN single point with band energies (28 atoms, 6×6×6 k-mesh, bands at 95 k-points, spin-polarised): 4 s on one H100 GPU.", "r²SCAN single point with band energies (28 atoms, 6×6×6 k-mesh, bands at 21 k-points, spin-polarised): 59 s on 16 vCPUs (Intel Xeon).", "r²SCAN single point with band energies (28 atoms, 4×4×4 k-mesh, bands at 11 k-points, spin-polarised): 36 s on 4 vCPUs (AMD EPYC 9R45).", "r²SCAN+SOC single point with band energies, 2 runs (28 atoms, 4×4×4 k-mesh): 58 s (with a search for the band edges over many further k-points) and 59 s (bands at 11 k-points) on 16 vCPUs (Intel Xeon).", "Together these used 7.2 vCPU-hours and 19 s of an H100."]}}